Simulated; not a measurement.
{"formula": "Ho2Ru2O7", "space_group": "Fd-3m", "property": "dielectric response", "method": {"name": "PBEsol+U (U = 3.5 eV on Ru) perturbation theory, at 0 K, in its magnetic order and averaged over that order's domains", "program": "our DFT code", "known_error": "In our tests of PBEsol on magnetic insulators, nearly all with a U, the electronic permittivity was typically 17% above the measured one (17 crystals, whose mean errors ran from 5 to 40%), and the static one typically 15% off, mostly too high, and at worst by about 43% (19, many measured at room temperature), but no tested crystal had a moment on a 4d or 5d metal."}, "notes": ["The indices and the reflectance, at normal incidence, hold well below the gap and above the vibrations, and the polarisability is by Clausius and Mossotti's relation.", "Tensors have x along a and y in the plane of a and b, and a Born tensor is that of the atom at its site's listed position, with a row for each direction of the field. An element's sites are numbered in the structure's order.", "The listed frequencies are harmonic, at Γ and transverse, with each degenerate set given once. Stability away from Γ wasn't calculated.", "The remaining notes are on the crystal's structure and ground state.", "Ho is calculated as trivalent, with its 4f electrons held in the core, so their moment and levels are left out. Its PAW file is pslibrary's, regenerated with an added f projector that was set by agreement with VASP.", "r²SCAN can choose the wrong magnetic order, or give one to a crystal that really has none."], "caution": "Some of these results are doubtful; see the notes after them.", "structure": {"origin_choice": 2, "cell": {"a": 10.108}, "sites": [["Ho", "16c", 0, 0, 0], ["Ru", "16d", 0.5, 0.5, 0.5], ["O", "8a", 0.125, 0.125, 0.125], ["O", "48f", 0.4125, 0.125, 0.125]], "relaxed_in": "r²SCAN", "starting_structure": "a measured one from the Crystallography Open Database"}, "values": {"static_permittivity": 20.0, "electronic_permittivity": 7.2, "ionic_permittivity": 12.8, "refractive_index": 2.68, "principal_refractive_indices": [2.683, 2.683, 2.683], "birefringence": 0.0, "reflectance_below_the_gap": 0.209, "electronic_polarisability_Å3_per_formula_unit": 20.6, "static_permittivity_tensor": [[20.0, 0, 0], [0, 20.0, 0], [0, 0, 20.0]], "electronic_permittivity_tensor": [[7.2, 0, 0], [0, 7.2, 0], [0, 0, 7.2]], "born_charges_e": [{"site": "Ho", "mean": 3.97, "tensor": [[3.97, 0.03, 0.03], [0.03, 3.97, 0.03], [0.03, 0.03, 3.97]]}, {"site": "Ru", "mean": 4.76, "tensor": [[4.76, -0.7, -0.7], [-0.7, 4.76, -0.7], [-0.7, -0.7, 4.76]]}, {"site": "O1", "mean": -2.68}, {"site": "O2", "mean": -2.46, "tensor": [[-1.79, 0, 0], [0, -2.8, -1.2], [0, -1.2, -2.8]]}], "infrared_active_frequencies_cm-1": [115, 139, 249, 312, 407, 495, 581], "permittivity_that_each_adds": [6.04, 0.16, 0.41, 0.79, 2.71, 0.66, 2.01], "other_optical_frequencies_cm-1": [64, 93, 191, 229, 240, 259, 305, 332, 343, 383, 419, 448, 496, 509, 567, 584, 641, 720], "highest_polar_longitudinal_frequency_cm-1": 694}, "ground_state": {"method": "r²SCAN", "program": "our DFT code", "energy_above_hull_meV_per_atom": 0, "magnetic_order_without_4f_moments": "antiferromagnetic", "kind_of_order_is_decided_in_this_method": false}, "notes_on_the_results": {"notes": ["In r²SCAN the gap is under 0.3 eV, so the crystal was relaxed again in PBEsol+U, with a U of 3.5 eV on Ru. These results are for that crystal, and the structure that is given is the one from which it began. The new cell is 1.0% smaller, and its gap on the k-mesh is 1.26 eV.", "The least direct gap is only 1.42 eV in PBEsol+U, whose gaps are usually too narrow, so the electronic permittivity and the figures that grow with it may be too large. In our tests r²SCAN's ε∞ was 7% above measurement in GaAs, but 29% in Cu₂O, whose band edge has d states.", "Of the 12.8 that the ions add to the mean permittivity, 6.04 comes from the vibration at 115 cm⁻¹ (kinetic energy 46% Ho, 41% Ru and 13% O), 2.71 from that at 407 cm⁻¹ (85% O) and 2.01 from that at 581 cm⁻¹ (89% O and 10% Ru). The polar vibrations' mean frequency, weighted by what each adds and taken over inverse squares, is 160 cm⁻¹.", "The lowest optical vibration's kinetic energy is 99% Ho, and the highest one's 100% O.", "With so narrow a gap the electronic permittivity can be far off.", "The structure's symmetry forbids piezoelectricity.", "The remaining notes are on the crystal's structure and ground state.", "The magnetic order is undecided, since the states that were compared may fill their orbitals differently.", "In its magnetic order, a distortion shifts atoms by up to 0.02 Å, which is averaged out in the structure that is given.", "Without a U, the gap in r²SCAN of a compound with moments on an open d shell can be several times too narrow.", "The ground state leaves out spin–orbit coupling, which is strong on Ru, and can change or remove the moments, and with them the order and any gap."]}, "run_times": {"this_property": ["Our DFT code, PBEsol+U single point, 2 runs (44 atoms, 36 k-points, spin-polarised): 62 to 78 s each on 4 vCPUs (AMD EPYC).", "Our DFT code, PBEsol+U single point (44 atoms, 72 k-points, spin-polarised): 46 s on 16 vCPUs (AMD EPYC).", "Our DFT code, PBEsol+U search for the lowest filling of the orbitals (44 atoms, 4 k-points, spin-polarised, light settings): 2.4 min on 4 vCPUs (AMD EPYC).", "Our DFT code, PBEsol+U relaxation (44 atoms, 36 k-points, spin-polarised, 6 steps): 1.9 min on 16 vCPUs (AMD EPYC).", "Our DFT code, PBEsol+U single point with band energies, 2 runs (44 atoms, 72 k-points, spin-polarised): 49 s (bands at 6 k-points) and 1.8 min (bands at 29 k-points) on 16 vCPUs (AMD EPYC).", "Our DFT code, PBEsol+U DFPT Γ-point phonons, permittivity and Born charges with their ground state (44 atoms, 75 k-points, 144-point k-mesh for the field's response in a reduced basis, spin-polarised): 74 min on 32 vCPUs (AMD EPYC).", "Together these used 41 vCPU-hours."]}}